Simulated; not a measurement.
{"material": "amorphous SiO₂/largely crystalline HfO₂ with an oxide layer of 75% W and 25% Y", "family": "dipole layers between amorphous silica and largely crystalline hafnia", "design": {"dopant": "Y", "codopant": "W", "share": 75}, "added_cations_1e14_per_cm2": {"W": 5.44, "Y": 1.81}, "method": "Learned potentials made this structure. NEP89 quenched the two films, and PET-MAD relaxed them, and then, with every mass set to 25 u, melted the middle of the stack at 5000 K, held it at 3200 K for 4.5 ps, cooled it to 1400 K in 9 ps and then to 100 K, and relaxed it. r²SCAN at 500 eV (PAW, Γ point, dipole correction) then relaxed it for up to 12 steps, towards 0.12 eV/Å. Atoms tagged 0 stayed where the potentials put them, and those tagged 2 moved as one body. The undoped stacks' and crystalline oxides' values were calculated beforehand in the DFT code, with the same PAW files. A threshold shift is the vacuum step of a blank, which is the same stack with a layer of HfO₂, less this stack's.", "check_against_measurements": "This method missed its check: for six elements, differences between mean shifts were 0.32 V off, where 0.25 was allowed and predicting no change gives 0.44. That supports a large change's direction, and not its size. The other quantities are unchecked. No measured shift was compared for W. Measured with Y alone, in other stacks: −0.14 V for 0.1 nm of its oxide, and −0.22 V for 0.7 nm (Zheng et al., IEEE Transactions on Electron Devices, 2022).", "limits": "There is no silicon channel, gate metal or fixed charge, and the layer was put at the interface by hand. The potentials have no explicit long-range electrostatics. PET-MAD's energies favour large dipoles more than r²SCAN's do, so it probably exaggerates differences between layers. The slab's free faces can set its gap. The melt's height is fixed by an assumed volume for each oxide, which the added thickness mostly repeats.", "note": "This is one small glass. Its step scatters from glass to glass by 0.6 to 1.2 V, depending on the layer, so only the mean of many is a prediction. A state's shares are as the DFT code divides it among the atoms, and another division would give other shares.", "zero_of_the_shifts": "The blank only adds HfO₂ to HfO₂, which should shift nothing, yet its vacuum step lies 0.26 ± 0.05 V from that of the stack with no layer, for an unknown cause. So the zero of these shifts is unsure by about that much, and those from the blank were mostly more negative than the measured ones. This layer's mean shift is negative from the blank and positive from the stack with no layer, so the calculation doesn't show which way it moves a threshold.", "threshold_shift_of_all_cells_V": {"mean": -0.235, "standard_error": 0.076, "cells": 127, "mean_from_the_stack_with_no_layer": 0.027}, "r2SCAN": {"vacuum_step_hafnia_less_silica_eV": 1.34, "slab_gap_eV": 1.01, "highest_filled_state_shares": {"Si": 0.0, "O": 0.95, "Hf": 0.05, "W": 0.0, "Y": 0.0}, "lowest_empty_state_shares": {"Si": 0.53, "O": 0.47, "Hf": 0.0, "W": 0.0, "Y": 0.0}, "threshold_shift_V": -2.745, "largest_force_left_eV_per_angstrom": 0.101, "dopants": {"W": {"effective_coordination_number": 4.28, "oxygen_bond_angstrom": 1.817, "share_of_its_oxygens_on_Si": 0.04, "share_of_its_oxygens_on_Hf": 0.5}, "Y": {"effective_coordination_number": 5.89, "oxygen_bond_angstrom": 2.26, "share_of_its_oxygens_on_Si": 0.08, "share_of_its_oxygens_on_Hf": 0.42}}, "Si_O_Si_bridges": 46, "oxygens_on_one_Si": 3, "O_O_bonds": 0}, "structure_from_the_learned_potentials": {"cell_angstrom": [10.5, 10.5, 30.0], "elements": "Si O Si O O Si Si O Si O O O O Si O Si O O O O Si O Si O O Si Si Si O O O O Si O O Si O O O Si O O O Si O Si O O O O O O O Si Si O O O O O O O Si Si Si O Si O O Si O O O Hf O O O Hf Hf O Hf O O O O O O O O O O Hf O O O Hf O O O Hf O O O O O Hf O O O Hf O Hf O Hf Hf O Hf O O O O O Hf Hf O Hf Hf O O O Hf O Hf Hf O O Hf O O O Hf O Hf Hf W O O W O O O O O O O W O O Y O O W O O O O W Y W O O O O", "tags": "00001100011011111111101000011110101011010100110101001100111000000000110012211121221212212221111111212211222122122122121112221111221221122122211111111111111111111111111111111", "positions_angstrom": [[4.75, 7.036, 8.468], [2.42, 5.132, 5.722], [0.911, 1.338, 5.987], [9.968, 1.146, 5.218], [9.337, 1.378, 12.235], [7.358, 5.647, 9.173], [4.015, 5.354, 6.099], [6.361, 6.863, 8.678], [9.177, 10.267, 5.651], [10.249, 8.096, 9.683], [3.665, 9.389, 11.334], [8.077, 5.046, 7.82], [1.683, 3.143, 12.477], [3.878, 10.03, 12.835], [6.388, 4.712, 10.148], [0.103, 8.163, 11.285], [2.31, 4.818, 10.574], [9.479, 7.324, 12.09], [3.799, 2.132, 11.153], [2.216, 8.713, 9.167], [1.452, 4.697, 9.17], [4.184, 5.686, 7.708], [2.929, 8.207, 10.546], [8.884, 2.545, 7.932], [4.571, 6.675, 5.311], [6.017, 2.934, 6.074], [1.333, 4.062, 6.315], [5.287, 1.596, 11.458], [1.67, 7.614, 11.43], [7.786, 5.053, 12.381], [2.74, 0.699, 13.036], [9.097, 10.41, 7.291], [1.019, 4.163, 11.417], [2.568, 8.235, 5.33], [5.297, 0.41, 12.544], [8.727, 3.839, 6.959], [0.038, 9.688, 11.692], [5.768, 0.928, 9.953], [7.56, 3.459, 5.87], [9.052, 5.815, 11.698], [10.188, 4.301, 6.322], [6.356, 2.736, 11.814], [1.618, 2.688, 5.481], [0.97, 7.788, 8.683], [1.194, 6.195, 8.67], [10.262, 0.688, 11.16], [4.386, 8.223, 7.407], [1.28, 1.245, 10.861], [6.209, 0.022, 7.326], [9.547, 0.7, 9.687], [0.701, 8.116, 7.149], [10.209, 9.089, 5.13], [0.279, 3.823, 9.948], [2.372, 1.788, 11.915], [6.171, 10.5, 5.696], [0.667, 1.459, 7.586], [8.62, 5.956, 10.127], [6.208, 6.886, 14.519], [4.082, 7.211, 9.937], [5.818, 1.536, 5.235], [7.659, 10.104, 5.121], [1.819, 3.884, 7.837], [4.148, 8.184, 5.785], [5.887, 1.155, 8.436], [1.2, 8.951, 5.844], [4.926, 4.071, 5.682], [9.696, 1.158, 8.177], [5.078, 9.391, 5.195], [10.381, 5.006, 12.158], [6.446, 4.374, 11.76], [1.77, 10.483, 5.856], [5.759, 2.565, 7.645], [4.23, 3.437, 17.946], [4.319, 2.525, 24.455], [0.319, 9.528, 22.867], [6.602, 4.307, 21.307], [4.163, 1.03, 20.62], [5.153, 9.638, 20.745], [6.985, 7.774, 23.352], [1.604, 2.559, 19.283], [4.322, 6.023, 24.454], [3.176, 0.775, 24.877], [9.418, 0.989, 20.715], [5.618, 7.773, 24.825], [9.052, 9.568, 19.215], [0.321, 6.027, 22.867], [5.57, 9.527, 22.868], [7.488, 3.411, 16.916], [0.366, 4.274, 24.822], [8.095, 2.524, 23.063], [8.098, 6.025, 23.062], [2.614, 4.453, 19.44], [6.487, 2.52, 19.072], [6.825, 7.357, 20.933], [4.278, 7.803, 21.038], [5.344, 5.956, 20.75], [3.408, 3.001, 15.207], [1.454, 0.729, 21.22], [8.426, 4.275, 24.875], [8.051, 7.827, 19.353], [5.567, 2.526, 22.868], [3.178, 7.776, 24.876], [9.615, 0.368, 15.963], [1.281, 9.552, 19.215], [0.316, 2.524, 22.864], [9.571, 2.524, 24.451], [3.175, 4.275, 24.879], [1.67, 9.905, 15.756], [5.617, 4.274, 24.824], [9.574, 9.524, 24.455], [6.725, 0.853, 21.185], [9.57, 6.024, 24.452], [0.369, 0.776, 24.824], [10.34, 5.983, 20.723], [1.734, 4.275, 23.351], [2.848, 9.526, 23.065], [2.542, 0.625, 19.4], [5.57, 6.024, 22.867], [6.571, 9.515, 19.428], [1.466, 7.857, 21.208], [1.5, 4.326, 21.224], [8.428, 0.777, 24.879], [4.321, 9.525, 24.453], [6.984, 0.775, 23.353], [9.404, 7.818, 21.006], [10.497, 9.563, 20.745], [2.865, 8.272, 15.696], [9.489, 4.17, 20.683], [2.845, 2.526, 23.066], [2.848, 6.024, 23.065], [5.494, 2.616, 20.864], [5.618, 0.776, 24.826], [1.734, 0.774, 23.35], [2.715, 7.793, 19.545], [6.352, 5.31, 18.804], [8.096, 9.525, 23.071], [1.736, 7.775, 23.35], [3.794, 9.5, 19.237], [8.427, 7.772, 24.878], [0.368, 7.776, 24.823], [6.983, 4.275, 23.35], [1.296, 6.042, 19.319], [7.852, 0.7, 19.352], [0.144, 2.613, 20.778], [10.462, 9.208, 15.67], [8.665, 2.5, 14.914], [5.253, 4.85, 12.784], [2.55, 2.789, 16.679], [9.589, 9.114, 14.116], [0.83, 2.337, 16.165], [9.285, 6.334, 18.922], [9.771, 8.248, 17.006], [6.915, 0.427, 17.367], [9.161, 1.948, 18.169], [2.038, 4.451, 17.341], [6.054, 3.889, 17.809], [0.996, 7.52, 15.289], [3.006, 1.21, 17.47], [0.422, 6.33, 17.242], [9.871, 4.38, 16.666], [3.861, 6.086, 19.307], [5.1, 5.606, 14.536], [3.543, 6.369, 14.844], [7.158, 7.958, 17.359], [6.876, 9.674, 14.929], [4.639, 9.095, 16.587], [6.393, 9.393, 16.612], [8.468, 0.5, 14.033], [9.465, 2.671, 16.509], [5.5, 4.711, 16.044], [3.842, 8.975, 13.976], [2.4, 7.571, 17.512], [4.133, 4.058, 20.727]]}, "structure_after_r2SCAN": {"cell_angstrom": [10.5, 10.5, 30.0], "elements": "Si O Si O O Si Si O Si O O O O Si O Si O O O O Si O Si O O Si Si Si O O O O Si O O Si O O O Si O O O Si O Si O O O O O O O Si Si O O O O O O O Si Si Si O Si O O Si O O O Hf O O O Hf Hf O Hf O O O O O O O O O O Hf O O O Hf O O O Hf O O O O O Hf O O O Hf O Hf O Hf Hf O Hf O O O O O Hf Hf O Hf Hf O O O Hf O Hf Hf O O Hf O O O Hf O Hf Hf W O O W O O O O O O O W O O Y O O W O O O O W Y W O O O O", "tags": "00001100011011111111101000011110101011010100110101001100111000000000110012211121221212212221111111212211222122122122121112221111221221122122211111111111111111111111111111111", "positions_angstrom": [[4.75, 7.036, 8.468], [2.42, 5.132, 5.722], [0.911, 1.338, 5.987], [9.968, 1.146, 5.218], [9.698, 1.675, 12.224], [7.391, 5.676, 9.196], [4.015, 5.354, 6.099], [6.361, 6.863, 8.678], [9.177, 10.267, 5.651], [10.264, 8.13, 9.681], [3.741, 9.412, 11.297], [8.077, 5.046, 7.82], [1.774, 3.116, 12.419], [4.067, 10.083, 12.774], [6.428, 4.786, 10.193], [0.109, 8.245, 11.29], [2.344, 4.834, 10.541], [9.515, 7.383, 12.109], [3.929, 2.192, 11.097], [2.227, 8.715, 9.142], [1.455, 4.7, 9.172], [4.184, 5.686, 7.708], [2.953, 8.252, 10.54], [8.884, 2.545, 7.932], [4.571, 6.675, 5.311], [6.017, 2.934, 6.074], [1.333, 4.062, 6.315], [5.422, 1.676, 11.441], [1.68, 7.713, 11.424], [7.922, 5.038, 12.372], [2.891, 0.721, 12.98], [9.097, 10.41, 7.291], [1.078, 4.162, 11.416], [2.568, 8.235, 5.33], [5.438, 0.466, 12.466], [8.727, 3.839, 6.959], [-0.04, 9.773, 11.646], [5.913, 0.98, 9.952], [7.56, 3.459, 5.87], [9.134, 5.863, 11.699], [10.188, 4.301, 6.322], [6.497, 2.796, 11.787], [1.618, 2.688, 5.481], [0.97, 7.788, 8.683], [1.172, 6.19, 8.651], [10.399, 0.793, 11.125], [4.386, 8.223, 7.407], [1.462, 1.189, 10.762], [6.209, 0.022, 7.326], [9.593, 0.768, 9.699], [0.701, 8.116, 7.149], [10.209, 9.089, 5.13], [0.308, 3.809, 9.96], [2.509, 1.788, 11.843], [6.171, 10.5, 5.696], [0.667, 1.459, 7.586], [8.676, 6.002, 10.12], [6.592, 7.016, 14.143], [4.072, 7.22, 9.922], [5.818, 1.536, 5.235], [7.659, 10.104, 5.121], [1.819, 3.884, 7.837], [4.148, 8.184, 5.785], [5.887, 1.155, 8.436], [1.2, 8.951, 5.844], [4.926, 4.071, 5.682], [9.696, 1.158, 8.177], [5.078, 9.391, 5.195], [10.504, 5.099, 12.126], [6.523, 4.435, 11.809], [1.77, 10.483, 5.856], [5.759, 2.565, 7.645], [5.073, 4.063, 18.035], [5.119, 3.128, 24.58], [1.119, 10.132, 22.991], [7.416, 4.907, 21.417], [4.998, 1.618, 20.73], [5.999, 10.217, 20.844], [7.785, 8.378, 23.477], [2.449, 3.157, 19.395], [5.121, 6.627, 24.578], [3.976, 1.379, 25.001], [10.234, 1.599, 20.825], [6.418, 8.376, 24.949], [9.867, 10.176, 19.341], [1.121, 6.63, 22.991], [6.369, 10.131, 22.993], [8.352, 3.944, 17.005], [1.166, 4.878, 24.946], [8.895, 3.128, 23.188], [8.897, 6.628, 23.186], [3.432, 5.054, 19.598], [7.304, 3.103, 19.177], [7.603, 8.008, 21.035], [5.08, 8.404, 21.18], [6.165, 6.548, 20.884], [4.297, 3.755, 15.327], [2.274, 1.334, 21.332], [9.225, 4.878, 24.999], [8.876, 8.433, 19.483], [6.366, 3.129, 22.992], [3.977, 8.379, 25.0], [10.521, 0.963, 16.158], [2.102, 10.161, 19.339], [1.116, 3.127, 22.988], [10.37, 3.127, 24.576], [3.974, 4.879, 25.004], [2.578, 10.42, 15.976], [6.416, 4.877, 24.949], [10.373, 10.127, 24.579], [7.549, 1.423, 21.284], [10.37, 6.627, 24.576], [1.169, 1.379, 24.948], [11.141, 6.573, 20.868], [2.534, 4.878, 23.475], [3.647, 10.129, 23.189], [3.38, 1.22, 19.521], [6.369, 6.628, 22.992], [7.362, 10.127, 19.439], [2.258, 8.468, 21.341], [2.316, 4.916, 21.354], [9.227, 1.38, 25.004], [5.121, 10.128, 24.578], [7.784, 1.378, 23.478], [10.199, 8.423, 21.124], [11.314, 10.169, 20.871], [3.674, 8.707, 15.89], [10.313, 4.758, 20.793], [3.644, 3.129, 23.19], [3.648, 6.627, 23.189], [6.324, 3.203, 20.992], [6.417, 1.38, 24.95], [2.533, 1.378, 23.474], [3.53, 8.387, 19.718], [7.201, 5.892, 18.892], [8.896, 10.129, 23.195], [2.536, 8.378, 23.475], [4.617, 10.084, 19.362], [9.227, 8.376, 25.003], [1.168, 8.38, 24.947], [7.783, 4.878, 23.475], [2.107, 6.632, 19.482], [8.687, 1.305, 19.452], [0.976, 3.206, 20.9], [11.349, 9.802, 15.858], [9.606, 3.061, 15.004], [5.4, 4.891, 12.878], [3.438, 3.434, 16.825], [10.542, 9.748, 14.251], [1.724, 2.949, 16.295], [10.092, 6.929, 19.054], [10.592, 8.875, 17.177], [7.786, 1.015, 17.401], [10.02, 2.546, 18.291], [2.854, 5.045, 17.495], [6.926, 4.465, 17.903], [1.779, 8.064, 15.474], [3.886, 1.843, 17.58], [1.209, 6.91, 17.416], [10.721, 4.96, 16.811], [4.682, 6.675, 19.46], [5.54, 5.772, 14.63], [4.137, 6.674, 15.175], [7.958, 8.491, 17.475], [7.731, 10.117, 15.064], [5.45, 9.657, 16.621], [7.211, 9.94, 16.758], [9.27, 1.017, 14.28], [10.347, 3.252, 16.633], [6.382, 5.219, 16.122], [4.256, 9.08, 13.933], [3.208, 8.097, 17.699], [4.96, 4.631, 20.845]]}, "run_times": ["melt and quench of 2 cells with the learned potential PET-MAD, 64 runs (173 atoms): 2,105 to 6,368 s each on 4 vCPUs (AMD EPYC, Intel Xeon).", "r²SCAN relaxation, 128 runs (173 atoms): 142 to 796 s each on 16 vCPUs (AMD EPYC, Intel Xeon).", "HSE06 single point, 4 runs (173 atoms): 520 to 941 s each on 16 vCPUs (AMD EPYC, Intel Xeon)."]}